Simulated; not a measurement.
{"formula": "LiGdHgPb", "space_group": "F-43m", "property": "magnetic ground state among collinear orders", "method": {"name": "r²SCAN", "program": "dft", "known_error": "On compounds whose moments are Gd's in our tests, it told rightly whether a magnet has a net moment or is an antiferromagnet in 74 of 88, and gave a net moment to 14 of the 68 antiferromagnets. Its competing phases and elements may have used any of our builds. Put on one zero, their energies agreed within 0.13 meV per atom in nine of ten, but about one magnetic run in fifty ended in another state."}, "notes": ["The moments are spins alone, and a site's is that within a sphere whose radius is about 0.4 of its atom's shortest bond.", "The values with spin–orbit coupling rest on a further run, with no atom moved and the spins started along c. All the others leave it out.", "r²SCAN can choose the wrong magnetic order in a metal."], "caution": "Some of these results are doubtful; see the notes after them.", "structure": {"cell": {"a": 7.317}, "sites": [["Li", "4a", 0, 0, 0], ["Gd", "4b", 0.5, 0.5, 0.5], ["Hg", "4c", 0.25, 0.25, 0.25], ["Pb", "4d", 0.75, 0.75, 0.75]], "relaxed_in": "r²SCAN", "starting_structure": "a calculated one from the Alexandria database"}, "values": {"magnetic_order": "antiferromagnetic", "kind_of_order_is_decided_in_this_method": true, "net_moment_μB_per_formula_unit": 0.0, "site_moments_μB": {"Gd": [7.15, -7.15]}, "with_spin_orbit": {"sizes_of_spin_moments_μB": {"Gd": 7.12}}, "without_it_on_the_same_k_points": {"sizes_of_spin_moments_μB": {"Gd": 7.15}}, "list_of_orders": [{"order": "the ground state's order (spins opposed in 2/3 of the Gd–Gd pairs at 5.17 Å and 1/3 at 7.32 Å)", "energy_meV_per_magnetic_atom": -9.0}, {"order": "spins opposed in 2/3 of the Gd–Gd pairs at 5.17 Å and none at 7.32 Å", "energy_meV_per_magnetic_atom": -7.7}, {"order": "spins opposed in half of the Gd–Gd pairs at 5.17 Å and all at 7.32 Å", "energy_meV_per_magnetic_atom": -3.0}, {"order": "parallel spins", "energy_meV_per_magnetic_atom": 0}]}, "ground_state": {"method": "r²SCAN", "program": "dft", "energy_above_hull_meV_per_atom": 13}, "notes_on_the_results": {"notes": ["By their coarse meshes of k-points, the list's energies can be several meV off.", "Spins are opposed in 2/3 of the Gd–Gd pairs at 5.17 Å and in 1/3 at 7.32 Å.", "This is the lowest state found from four collinear starts. The list's distances and energies, per Gd, are from rougher runs with fewer k-points, on the structure relaxed from parallel spins. With the full k-points, and relaxed only where that promised a gain, this state lies 12.8 meV per Gd below parallel spins. Relaxing this order promised next to no gain, so its structure is the one to which the parallel start relaxed."]}}